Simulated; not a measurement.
{"formula": "Y2NiSb", "space_group": "Amm2", "property": "orbital make-up of the electronic states", "method": {"name": "r²SCAN, with Löwdin's projections of the states", "program": "our DFT code", "known_error": "In our tests on 61 crystals, our DFT code and VASP agreed within 0.05 eV on a centre and 1 point on a share nine times in ten, but another choice of orbitals often changes a share by 10 to 60% of itself, and typically moves a centre by 0.1 eV, or by 0.3 for an early metal's d and 0.7 for a metal's p."}, "notes": ["Our DFT code projects the states on free atoms' orbitals, made orthogonal by Löwdin's method, and our own script averages over energy, so counts and shares are approximate.", "A shell's centre is the mean energy of the middle 80% of its filled states, over all its element's atoms, and its marks are the means around their 10% and 90% points. Its count includes its share of the bonds, so a formally empty shell has one too.", "Energies are from the Fermi level, and states are counted down to −12 eV, or −17 for Y 4d, Sb 5s and Sb 5p. A shell may have gaps between its marks, so its centre is a mean and needn't be a level. Weight in a distant band can pull a mark far out, and the centre too.", "Densities of states are of both spins, and are converged to about 5%, except beside narrow peaks and in dips. Those at the Fermi level are averaged over about 0.1 eV, so beside a steep edge they take in its tail.", "The rest of the states lies in shells that aren't named, such as most elements' outer s, or in no orbital, as between the atoms. Most metals' empty p shells aren't projected on, so their neighbours' counts and shares take in part of that weight.", "The d shell of Y is wide enough to take in part of the neighbours' states, so its weight in the filled states and at the Fermi level can be too high.", "These states are calculated without spin–orbit coupling, which would split Sb 5p."], "caution": "The crystal's structure or ground state is in some doubt; see the notes after the results.", "values": {"filled_shells": {"Y 4d": {"electrons_per_atom": 2.1, "centre_eV": -2.11, "lower_mark_eV": -5.9, "upper_mark_eV": -0.4}, "Ni 3d": {"electrons_per_atom": 8.9, "centre_eV": -1.67, "lower_mark_eV": -2.4, "upper_mark_eV": -1.1}, "Sb 5s": {"electrons_per_atom": 1.5, "centre_eV": -10.12, "lower_mark_eV": -10.6, "upper_mark_eV": -8.2}, "Sb 5p": {"electrons_per_atom": 3.9, "centre_eV": -3.36, "lower_mark_eV": -4.8, "upper_mark_eV": -1.2}}, "states_at_the_fermi_level_per_eV_per_atom": 0.54, "mean_states_per_eV_per_atom_in_ranges_from_the_fermi_level": {"−1.5 to 0 eV": 0.93, "−0.3 to 0 eV": 0.48, "0 to 0.3 eV": 0.86, "0 to 1.5 eV": 0.74}, "shares_at_the_fermi_level_percent": {"Y 4d": 62, "Ni 3d": 16, "Sb 5p": 4, "the rest": 17}, "states_at_the_fermi_level_per_eV_per_atom_of_its_element": {"Y 4d": 0.68, "Ni 3d": 0.36, "Sb 5s": 0.006, "Sb 5p": 0.088}}, "structure": {"cell": {"a": 4.166, "b": 4.154, "c": 11.06}, "sites": [["Y", "2a", 0, 0, 0], ["Y", "2b", 0.5, 0, 0.2915], ["Ni", "2a", 0, 0, 0.7407], ["Sb", "2b", 0.5, 0, 0.582]], "relaxed_in": "r²SCAN", "starting_structure": "a calculated one from the Alexandria database"}, "ground_state": {"method": "r²SCAN", "program": "our DFT code", "energy_above_hull_meV_per_atom": 89, "magnetic_order": "none"}, "notes_on_the_results": {"notes": ["Within 1.5 eV of the Fermi level the density of states, per eV and atom and averaged over about 0.1 eV, is highest (3.00) at the lower end of that range. Within 1.5 eV of the Fermi level it is lowest (0.34) at −0.50 eV.", "The remaining notes are on the crystal's structure and ground state.", "Another structure of this formula, one built by analogy with a form of La₂NiSb, in space group Pnma, lies 83 meV per atom below the crystal."]}, "run_times": {"this_property": ["Our DFT code, r²SCAN single point with density of states (4 atoms, 9×9×9 k-mesh, 4,624-point k-mesh for the density of states): 14 s on 16 vCPUs (AMD EPYC)."]}}